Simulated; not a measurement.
{"formula": "Na3VB6O13", "space_group": "P2_12_12_1", "property": "the gap and the moments in a hybrid functional", "method": {"name": "a hybrid functional, starting from the crystal as relaxed in r²SCAN", "program": "dft", "settings": {"hybrid": "PBE0"}, "run_in": "PBE0", "as_run": ["The DFT code calculated the crystal as relaxed in r²SCAN, with no atom moved, in PBE0, which has 25% exact exchange at every range, with the rest of exchange and correlation from PBE."], "in_general": "Bands and any moments are made self-consistent in the hybrid from the ground state's magnetic order, with atoms held and without spin–orbit coupling. The less a crystal screens, the more exact exchange it needs. In our tests against 125 nonmagnetic solids' measured gaps, HSE06 was mostly nearer where PBE0 gave under 5 eV, which averaged 0.5 too wide. PBE0 was nearer above. Beyond 6.5 eV both fell short. The DFT code gives the levels and the moments, and our own scripts find the band edges among them."}, "notes": ["The DFT code calculated the crystal as relaxed in r²SCAN, with no atom moved, in PBE0, which has 25% exact exchange at every range, with the rest of exchange and correlation from PBE."], "values": {"band_gap_by_PBE0_in_eV": 5.95}, "structure": {"cell": {"a": 7.657, "b": 10.181, "c": 12.463}, "sites": [["Na", "4a", 0.1306, 0.0046, 0.0196], ["Na", "4a", 0.2326, 0.291, 0.2638], ["Na", "4a", 0.243, 0.7261, 0.2621], ["V", "4a", 0.0502, 0.989, 0.7466], ["B", "4a", 0.0327, 0.6299, 0.0778], ["B", "4a", 0.033, 0.3707, 0.0767], ["B", "4a", 0.094, 0.0014, 0.2741], ["B", "4a", 0.1972, 0.2739, 0.5056], ["B", "4a", 0.1997, 0.7261, 0.5047], ["B", "4a", 0.2258, 0.5015, 0.9424], ["O", "4a", 0.0259, 0.8439, 0.8027], ["O", "4a", 0.0293, 0.1174, 0.3111], ["O", "4a", 0.0436, 0.0992, 0.8432], ["O", "4a", 0.0353, 0.8846, 0.3138], ["O", "4a", 0.1066, 0.8395, 0.497], ["O", "4a", 0.1117, 0.5003, 0.0414], ["O", "4a", 0.1138, 0.1574, 0.4916], ["O", "4a", 0.122, 0.5169, 0.8442], ["O", "4a", 0.1561, 0.3856, 0.4484], ["O", "4a", 0.1663, 0.7285, 0.0761], ["O", "4a", 0.1696, 0.2737, 0.0794], ["O", "4a", 0.1746, 0.6207, 0.4372], ["O", "4a", 0.2243, 0.0013, 0.1978]], "relaxed_in": "r²SCAN", "starting_structure": "a measured one from the Crystallography Open Database"}, "notes_on_the_results": {"notes": ["Band gap (PBE0): 5.95 eV, direct, at Γ. r²SCAN's own gap is 3.85 eV, and direct."]}, "run_times": {"this_calculation": ["PBE0 single point with band energies (92 atoms, 8 k-points, bands at 4 k-points): 5.7 min on 32 vCPUs (Intel Xeon)."]}}